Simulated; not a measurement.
{"formula": "Cu2HgSnTe4", "space_group": "I-42m", "property": "Raman spectrum", "method": {"name": "harmonic modes at Γ, from force constants by displacements in r²SCAN+rVV10", "program": "The DFT code, with our own scripts for the modes and their symmetries", "known_error": "In our tests on 8 metals, half of 23 measured Raman lines were met within 2.1%, but three were 13 to 15% off."}, "notes": ["The lines' areas aren't calculated.", "The k-points can move a metal's low modes far: in our tests a denser mesh raised one by half in one metal, and made a large imaginary one real in another.", "The values leave out spin–orbit coupling.", "The remaining notes are on the crystal's structure and ground state.", "r²SCAN+rVV10 puts Cu's and Ag's filled d levels too high, so such a compound's gap is typically 0.6 to 1.1 eV too narrow, and can close."], "caution": "Some of these results are doubtful; see the notes after them.", "structure": {"cell": {"a": 6.22, "c": 12.295}, "sites": [["Cu", "4d", 0, 0.5, 0.25], ["Hg", "2a", 0, 0, 0], ["Sn", "2b", 0, 0, 0.5], ["Te", "8i", 0.2476, 0.2476, 0.3574]], "relaxed_in": "r²SCAN+rVV10", "starting_structure": "a calculated one from the Materials Project"}, "values": {"lines_allowed_by_symmetry": 14, "strongest_line_cm-1": null, "strongest_line_percent_of_area": null, "strongest_line_efficiency_1e-9_per_cm_per_sr": null, "total_efficiency_1e-9_per_cm_per_sr": null, "lines": [{"frequency_cm-1": 34, "symmetry": "E", "kinetic_energy_and_motion": "Hg 43%, Te 37%, Cu 19%"}, {"frequency_cm-1": 48, "symmetry": "B2", "kinetic_energy_and_motion": "Hg 51%, Te 27%, Sn 21%"}, {"frequency_cm-1": 61, "symmetry": "E", "kinetic_energy_and_motion": "Te 47%, Sn 30%"}, {"frequency_cm-1": 61, "symmetry": "B1", "kinetic_energy_and_motion": "Cu 60%, Te 40%"}, {"frequency_cm-1": 113, "symmetry": "E", "kinetic_energy_and_motion": "Te 49%, Hg 25%, Cu 25%"}, {"frequency_cm-1": 126, "symmetry": "A1", "kinetic_energy_and_motion": "Te 100%"}, {"frequency_cm-1": 130, "symmetry": "B2", "kinetic_energy_and_motion": "Cu 47%, Te 25%, Hg 18%"}, {"frequency_cm-1": 139, "symmetry": "A1", "kinetic_energy_and_motion": "Te 100%"}, {"frequency_cm-1": 146, "symmetry": "B2", "kinetic_energy_and_motion": "Te 51%, Cu 39%; stretches Cu–Te"}, {"frequency_cm-1": 154, "symmetry": "E", "kinetic_energy_and_motion": "Cu 66%, Te 25%; stretches Cu–Te"}, {"frequency_cm-1": 163, "symmetry": "B1", "kinetic_energy_and_motion": "Te 60%, Cu 40%; stretches Cu–Te"}, {"frequency_cm-1": 171, "symmetry": "E", "kinetic_energy_and_motion": "Cu 61%, Te 39%; stretches Cu–Te"}, {"frequency_cm-1": 175, "symmetry": "E", "kinetic_energy_and_motion": "Te 49%, Sn 48%"}, {"frequency_cm-1": 191, "symmetry": "B2", "kinetic_energy_and_motion": "Sn 56%, Te 44%"}], "optical_modes_by_where_symmetry_allows_them": {"Raman": "2A1 + 2B1", "Raman and infrared": "4B2 + 6E", "neither Raman nor infrared": "A2"}}, "ground_state": {"method": "r²SCAN+rVV10", "program": "dft", "energy_above_hull_meV_per_atom": 2, "magnetic_order": "none"}, "notes_on_the_results": {"notes": ["In r²SCAN+rVV10 the crystal has no gap, so any laser would be in resonance.", "A separate calculation of its harmonic spectrum, by frozen waves, found no imaginary mode at its own wavevectors."]}, "run_times": {"this_property": ["r²SCAN+rVV10 finite-difference Γ-point phonons with their ground state (8 atoms, 392 k-points): 5.5 min on 16 vCPUs (AMD EPYC)."]}}